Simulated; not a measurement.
{"formula": "Cs4K2Cd2O", "space_group": "C2/m", "property": "band gap", "method": {"name": "HSE06, without phonons or spin–orbit coupling", "program": "dft", "known_error": "In our tests HSE06 left no gap in two magnets that are measured to have one of about 1 eV or more."}, "notes": ["The calculation keeps the crystal's symmetry, so it could miss a gap that needs orbitals or charges to order, or atoms to pair."], "caution": "The crystal's structure or ground state is in some doubt; see the notes after the results.", "values": {"band_gap_eV": 0.0, "sizes_of_the_largest_moments_within_atomic_spheres_μB": {"Cd": 0.21}}, "structure": {"cell": {"a": 14.711, "b": 8.277, "c": 7.307, "beta": 100.79}, "sites": [["Cs", "8j", 0.0762, 0.2457, 0.7997], ["K", "4i", 0.1596, 0, 0.241], ["Cd", "4i", 0.32, 0, 0.715], ["O", "2a", 0, 0, 0]], "relaxed_in": "r²SCAN", "starting_structure": "a calculated one from the Alexandria database"}, "ground_state": {"method": "r²SCAN", "program": "dft", "energy_above_hull_meV_per_atom": 84, "band_gap_eV": 0.0, "magnetic_order": "antiferromagnetic"}, "notes_on_the_results": {"notes": ["The remaining notes are on the crystal's structure and ground state.", "Only some starts reach its moments, and DFT often gives such a metal moments that the real one lacks, so this one's may not be real."]}, "run_times": {"this_property": ["HSE06 single point with band energies (18 atoms, 12 k-points, bands at 8 k-points, spin-polarised): 2.1 min on 32 vCPUs (Intel Xeon)."]}}